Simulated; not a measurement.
{"formula": "PdAm(IO3)4", "space_group": "P1", "property": "electric field gradients and quadrupole couplings", "method": {"name": "r²SCAN", "program": "dft", "known_error": "In our tests on 74 crystals, none a known magnet or with a U, 83 quadrupole couplings lay typically 10% from the measured ones, but small ones can be far off, and in four salts with nearly degenerate d orbitals Fe's Mössbauer splittings were mostly 1.6 to 3 times too large."}, "notes": ["The gradients are for atoms at rest. Vzz is the tensor's principal value of largest size. A coupling is the size of eQVzz/h, for the isotope's tabulated quadrupole moment Q (Stone, IAEA, INDC(NDS)-0833, 2021). A site's number counts its element's sites in the structure's order.", "Spin–orbit coupling is left out, which can move the gradients at and beside Am and I. In our tests it moved some heavy elements' by next to nothing, and Bi's in Bi₂Se₃ by over half.", "The gradients are those of the magnetic state, whose order, uneven filling of the orbitals or slight distortion can give a site a gradient or an asymmetry that the structure's symmetry forbids. Where it makes a site's atoms differ, the largest is given. An NQR line leaves out the hyperfine field of that order, which would split it.", "The remaining notes are on the crystal's structure and ground state.", "Nearly all the compounds of Am from which the hull is built are copies of like elements' compounds, so a missing competing phase is likelier than usual.", "A partly filled 5f shell has several states in r²SCAN, and a calculation can end in one that is up to 0.1 eV per atom above the lowest, with another gap and another ranking of the magnetic orders. In our tests against measurement, r²SCAN bound trivalent americium too weakly, by about 0.8 eV for each Am atom, and tetravalent by 0.4. So it can make americium divalent where it really isn't.", "The ground state's moments on americium are the spins alone, without the orbital moments that spin–orbit coupling brings. In trivalent americium, the usual kind, the orbital moment cancels the spin, so americium may really have no moment.", "r²SCAN puts the filled 5f levels of americium too high and the empty ones too low, so the real gap may be much wider than r²SCAN's, as it was by 1.5 to 2 eV in our tests of three dioxides.", "r²SCAN can choose the wrong magnetic order, or give one to a crystal that really has none."], "structure": {"cell": {"a": 5.658, "b": 7.367, "c": 8.211, "alpha": 108.93, "beta": 94.27, "gamma": 112.56}, "sites": [["Pd", "1a", -0.0177, -0.0017, 0.0061], ["Am", "1a", 0.8065, 1.0025, 0.5278], ["I", "1a", 0.0711, 0.6201, 0.7202], ["I", "1a", 0.101, 0.713, 0.2507], ["I", "1a", 0.3936, 0.3564, 0.369], ["I", "1a", 0.4852, 0.2943, 0.8495], ["O", "1a", 0.0845, 0.2801, 0.2226], ["O", "1a", 0.1267, 0.1411, 0.8158], ["O", "1a", 0.1328, 0.5702, 0.9179], ["O", "1a", 0.2505, 0.2813, 0.5439], ["O", "1a", 0.4223, 0.9405, 0.3223], ["O", "1a", 0.4568, 0.636, 0.4557], ["O", "1a", 0.56, 0.0681, 0.757], ["O", "1a", 0.589, 0.3613, 0.0833], ["O", "1a", 0.8125, 0.3564, 0.5797], ["O", "1a", 0.8293, 0.7241, 0.777], ["O", "1a", 0.9091, 0.8506, 0.2029], ["O", "1a", 1.0029, 0.7419, 0.4624]], "relaxed_in": "r²SCAN", "starting_structure": "a guess, made by putting other elements into another crystal's structure, with its cell estimated from like compounds, by learned potentials and a fit to DFT's volumes"}, "values": {"sites": {"Pd": {"Vzz_1e21_V_per_m2": null}, "Am": {"Vzz_1e21_V_per_m2": null}, "I1": {"Vzz_1e21_V_per_m2": -51.4, "asymmetry": 0.03, "Vzz_axis": "at 62° to its shortest bond (to O)", "isotope": "127I", "quadrupole_coupling_size_MHz": 855, "highest_NQR_line_MHz": 257}, "I2": {"Vzz_1e21_V_per_m2": -52.9, "asymmetry": 0.14, "Vzz_axis": "at 60° to its shortest bond (to O)", "isotope": "127I", "quadrupole_coupling_size_MHz": 880, "highest_NQR_line_MHz": 263}, "I3": {"Vzz_1e21_V_per_m2": -52.2, "asymmetry": 0.13, "Vzz_axis": "at 53° to its shortest bond (to O)", "isotope": "127I", "quadrupole_coupling_size_MHz": 869, "highest_NQR_line_MHz": 260}, "I4": {"Vzz_1e21_V_per_m2": -49.9, "asymmetry": 0.08, "Vzz_axis": "at 63° to its shortest bond (to O)", "isotope": "127I", "quadrupole_coupling_size_MHz": 830, "highest_NQR_line_MHz": 249}, "O1": {"Vzz_1e21_V_per_m2": 13.4, "asymmetry": 0.63, "isotope": "17O", "quadrupole_coupling_size_MHz": 8.26, "highest_NQR_line_MHz": 2.32}, "O2": {"Vzz_1e21_V_per_m2": 14.3, "asymmetry": 0.46, "isotope": "17O", "quadrupole_coupling_size_MHz": 8.87, "highest_NQR_line_MHz": 2.56}, "O3": {"Vzz_1e21_V_per_m2": 13.0, "asymmetry": 0.23, "isotope": "17O", "quadrupole_coupling_size_MHz": 8.06, "highest_NQR_line_MHz": 2.39}, "O4": {"Vzz_1e21_V_per_m2": 13.6, "asymmetry": 0.22, "isotope": "17O", "quadrupole_coupling_size_MHz": 8.43, "highest_NQR_line_MHz": 2.51}, "O5": {"Vzz_1e21_V_per_m2": 14.0, "asymmetry": 0.19, "isotope": "17O", "quadrupole_coupling_size_MHz": 8.69, "highest_NQR_line_MHz": 2.59}, "O6": {"Vzz_1e21_V_per_m2": 14.6, "asymmetry": 0.07, "isotope": "17O", "quadrupole_coupling_size_MHz": 9.03, "highest_NQR_line_MHz": 2.7}, "O7": {"Vzz_1e21_V_per_m2": 14.5, "asymmetry": 0.02, "isotope": "17O", "quadrupole_coupling_size_MHz": 8.98, "highest_NQR_line_MHz": 2.7}, "O8": {"Vzz_1e21_V_per_m2": 13.9, "asymmetry": 0.24, "isotope": "17O", "quadrupole_coupling_size_MHz": 8.58, "highest_NQR_line_MHz": 2.54}, "O9": {"Vzz_1e21_V_per_m2": 14.6, "asymmetry": 0.2, "isotope": "17O", "quadrupole_coupling_size_MHz": 9.06, "highest_NQR_line_MHz": 2.7}, "O10": {"Vzz_1e21_V_per_m2": 14.0, "asymmetry": 0.6, "isotope": "17O", "quadrupole_coupling_size_MHz": 8.64, "highest_NQR_line_MHz": 2.44}, "O11": {"Vzz_1e21_V_per_m2": 14.7, "asymmetry": 0.42, "isotope": "17O", "quadrupole_coupling_size_MHz": 9.1, "highest_NQR_line_MHz": 2.64}, "O12": {"Vzz_1e21_V_per_m2": 13.5, "asymmetry": 0.13, "isotope": "17O", "quadrupole_coupling_size_MHz": 8.36, "highest_NQR_line_MHz": 2.5}}}, "ground_state": {"method": "r²SCAN", "program": "dft", "energy_above_hull_meV_per_atom": 73, "magnetic_order": "ferromagnetic"}, "notes_on_the_results": {"notes": ["In 10²¹ V/m², Vzz comes out as −5.77 (asymmetry 0.37) at Pd. That isn't given as a value, since it's what is left of large parts that cancel, on which our codes have disagreed.", "In 10²¹ V/m², Vzz comes out as +30.1 (asymmetry 0.16) at Am. That isn't given as a value, since the f shell may be partly filled, and this calculation can't be relied on for which of its orbitals are filled.", "By Löwdin's projections, I1's p orbital along the axis of Vzz holds 1.16 electrons, and the two across it 0.86 each on average; I2's p orbital along the axis of Vzz holds 1.15 electrons, and the two across it 0.85 each on average; I3's p orbital along the axis of Vzz holds 1.14 electrons, and the two across it 0.85 each on average. These counts move charge from anions to cations, so they compare only between sites with like neighbours, and to about 0.03 electron. In our tests such counts followed large changes of a gradient, but not always those of about 10%.", "The remaining notes are on the crystal's structure and ground state.", "One compound that might be among its lowest competing phases, AmI₃O₉ (space group P2_1/c, with 52 atoms in its primitive cell), went uncalculated, so the energy above the hull may be too low."]}, "run_times": {"this_property": ["r²SCAN single point with electric field gradients (18 atoms, 144 k-points, spin-polarised): 3.0 min on 16 vCPUs (Intel Xeon).", "r²SCAN single point (18 atoms, 144 k-points, spin-polarised): 3.4 min on 16 vCPUs (Intel Xeon).", "Together these used 1.7 vCPU-hours."]}}